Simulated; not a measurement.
{"formula": "Cr2Zn9Ga3", "space_group": "P-3m1", "property": "altermagnetism and spin splitting", "method": {"name": "r²SCAN", "program": "dft", "known_error": "Its classing of a given order agreed with a second analysis for all 137 antiferromagnets in our tests, so it is as sure as the calculated order and structure."}, "notes": ["In the calculated order, spins are opposed in all of the Cr–Cr pairs at 5.15 Å and in none at 5.39 Å. The real crystal's pattern can be another.", "The remaining notes are on the crystal's structure and ground state.", "r²SCAN puts the magnetic metals Cr, Fe and Co too low in energy beside many of their compounds, so one that has been made can seem unstable, most of all where that element is among its competing phases.", "r²SCAN can give a metal moments that are too large, or that the real one lacks, and can choose the wrong order."], "values": {"is_altermagnet": false, "largest_spin_moment_within_a_sphere_μB": 2.49}, "structure": {"cell": {"a": 5.389, "c": 8.556}, "sites": [["Cr", "2d", "1/3", "2/3", 0.2602], ["Zn", "3e", 0.5, 0, 0], ["Zn", "6i", 0.1597, 0.8403, 0.7565], ["Ga", "3f", 0.5, 0, 0.5]], "relaxed_in": "r²SCAN", "starting_structure": "a guess, made by putting other elements into another crystal's structure, and relaxing or resizing it with learned potentials"}, "ground_state": {"method": "r²SCAN", "program": "dft", "energy_above_hull_meV_per_atom": 54, "magnetic_order": "antiferromagnetic"}, "notes_on_the_results": {"notes": ["It isn't an altermagnet, since an inversion takes one spin's atoms to the other's, which makes the two spins' bands the same at every k-point. None of the orders that were searched is one."]}}